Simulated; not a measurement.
{"formula": "BiGaRuO6", "space_group": "P4_2nm", "property": "band gap and magnetic moments under pressure", "method": {"name": "r²SCAN, from cells of slightly less and more volume with the shape and atoms relaxed, at 0 K", "program": "dft", "known_error": "In our tests of r²SCAN on nine mostly stiff crystals without moments, the gap's dE/d ln V was on average 1.0 eV from the measured one and its dE/dP 7 meV per GPa, though a soft crystal's error per GPa can be many times that, and those tests say nothing of a magnet's slopes."}, "notes": ["The slopes leave out spin–orbit coupling, which can change them.", "The remaining notes are on the crystal's structure and ground state.", "The magnetic orders were compared without spin–orbit coupling, which is strong on Ru, and can change which is lowest.", "r²SCAN can choose the wrong magnetic order, or give one to a crystal that really has none."], "caution": "Some of these results are doubtful; see the notes after them.", "values": {"gap_slope_with_pressure_meV_per_GPa": 20.9, "gap_slope_with_log_volume_eV": -3.62, "least_direct_gap_slope_with_log_volume_eV": null, "log_moment_slope_with_log_volume": 0.76, "hydrostatic_bulk_modulus_GPa": 173}, "structure": {"cell": {"a": 4.68, "c": 9.48}, "sites": [["Bi", "2a", 0, 0, 0], ["Ga", "2a", 0, 0, 0.3314], ["Ru", "2a", 0, 0, 0.6664], ["O", "4c", 0.1785, 0.1785, 0.498], ["O", "4c", 0.1974, 0.1974, 0.8185], ["O", "4c", 0.2023, 0.2023, 0.1757]], "relaxed_in": "r²SCAN", "starting_structure": "a calculated one from the Alexandria database"}, "ground_state": {"method": "r²SCAN", "program": "dft", "energy_above_hull_meV_per_atom": 42, "band_gap_eV": 0.26, "band_gap_with_spin_orbit_eV": 0.27, "magnetic_order": "antiferromagnetic"}, "notes_on_the_results": {"notes": ["With 1% less and more volume (steps of 0.01 in ln V), and the shape and atoms relaxed, in the same magnetic order, the pressure changes by +1.79 and −1.67 GPa, which is a bulk modulus of 173 GPa. Each 1% of volume changes a by 0.42% and c by 0.15%.", "The r²SCAN gap changes by +38 meV when squeezed and by −34 meV when stretched, so dE/d ln V is −3.62 eV and dE/dP is 20.9 meV per GPa.", "The least direct gap changes by +23 meV when squeezed and by −12 meV when stretched. Those make no single slope. The squeezed side alone gives a dE/d ln V of −2.29 eV and the stretched side −1.25, and neither counts as a result.", "The integral of the spin density's size, which is 0.24 μB per atom, changes by −0.73% when squeezed and by +0.79% when stretched, so d ln m/d ln V is 0.76.", "The remaining notes are on the crystal's structure and ground state.", "The ground state's band edges weren't searched for again with spin–orbit coupling, so its gap with that may be too wide.", "Without a U, the gap in r²SCAN of a compound with moments on an open d shell can be several times too narrow."]}, "run_times": {"this_property": ["r²SCAN relaxation in a fixed cell, 5 runs (36 atoms, 100 k-points, spin-polarised): from 33 s to 63 s (both of those: 5 steps) on 16 vCPUs, summing to 3.5 min.", "r²SCAN single point with band energies, 3 runs (36 atoms, 100 k-points, bands at 36 k-points, spin-polarised): 27 to 62 s each on 16 vCPUs, summing to 2.5 min.", "Together these used 96 vCPU-minutes."]}}